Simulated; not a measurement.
{"material": "amorphous Zr₄₆Sc₂₂Hf₁₈Al₁₄ oxide", "family": "amorphous high-κ oxides", "design": {"base": "Zr", "second": "Al", "second_percent": 14, "third": "Hf", "third_percent": 18, "fourth": "Sc", "fourth_percent": 22, "nitrogen": 0}, "nominal_atomic_percent": {"Al": 4.96, "Hf": 6.38, "O": 64.54, "Sc": 7.8, "Zr": 16.31}, "method": "One cell of this glass, which learned potentials quenched from the melt and DFT then relaxed. One cell's values scatter about the glass's. Springs kept the hot anions from pairing. So fast a quench leaves more disorder than a real glass has, and the composition may really crystallise or unmix. VASP then calculated the cells in r²SCAN+rVV10 at one k-point, without spin. A learned potential proposes how the ions follow a strain or a field, and directions in which it slides are pinned. That can leave one cell's modulus a fifth too high. The moduli are Voigt's averages, an upper bound. Neighbours are counted within 1.32 times the cation's usual distance to its three nearest anions, and their means are over the cations. The mean bond length averages each kind of bond's median. The formation energy is from the elements' crystals and molecules, with no correction. The electrons' responses are plain r²SCAN's. The spectrum is of independent electrons on a finer mesh, with the empty bands raised by HSE06's shift. Tauc's line is fitted where α is 30,000 to 200,000 per cm, and no gap is given where it ends well below the cells' lowest transitions. The index is at 633 nm, from ε∞ in a finite field, with that spectrum's dispersion.", "check_against_measurements": {"summary": "Against measurements on dense films and bulk glasses of oxides and oxynitrides, this method's mean error, and its root-mean-square error in a change, were: density 1% low and 5% (45 cases); Young's modulus 18% low and 21% (29 cases); index 1% high and 3% (34 cases); dielectric constant κ 3% low and 37% (76 cases); Tauc gap 13% low and 23% (31 cases, and 1 with no value). Over amorphous materials of all sorts, they were 1% high and 2% for 50 bond lengths, and 1% high and 13% for 53 coordination numbers. No formation energy or thermal conductivity was compared.", "properties": {"density": {"bar": "met", "least_change_taken_as_resolved": "12%"}, "Young's modulus": {"bar": "missed, with an error in a change of 21% (23% among films), against a bar of 11% and 64% for predicting no change", "least_change_taken_as_resolved": "26%"}, "refractive index": {"bar": "missed, with an error in a change of 4.1% among films, against a bar of 3.5% and 19% for predicting no change", "least_change_taken_as_resolved": "7%"}, "dielectric constant κ": {"bar": "missed, with an error in a change of 37% (45% among films), against a bar of 15% and 90% for predicting no change", "least_change_taken_as_resolved": "57%"}, "Tauc gap": {"bar": "missed, with an error in a change of 23%, against a bar of 9% and 39% for predicting no change", "least_change_taken_as_resolved": "26%"}, "mean bond length": {"bar": "missed, with an error in a change of 2.7% among films, against a bar of 2% and 22% for predicting no change", "least_change_taken_as_resolved": "4%"}, "mean coordination number": {"bar": "missed, with an error in a change of 13% (15% among films), against a bar of 10% and 69% for predicting no change", "least_change_taken_as_resolved": "17%"}}}, "known_limit": "In the comparison with measurements, five of nine films with much La or Zr had a calculated κ of 1.6 to 1.8 times the measured one, though two of LaLuO₃ had a third too little. So a rise in κ that comes from adding either may not be real.", "atoms_in_the_cell": {"Al": 5, "Hf": 6, "O": 62, "Sc": 7, "Zr": 16}, "density_g_per_cm3": 5.503, "youngs_modulus_gpa": 125.794, "mean_coordination": 5.971, "mean_bond_length_angstrom": 2.07, "formation_energy_ev_per_atom": -3.637, "bulk_modulus_gpa": 123.809, "shear_modulus_gpa": 47.267, "failures": [], "structure_from_the_learned_potential": {"cubic_cell_side_angstrom": 10.638, "positions_angstrom": {"Al": [[8.175, 0.039, 0.665], [2.333, 6.84, 2.116], [5.619, 10.179, 5.154], [5.909, 0.907, 8.047], [7.489, 3.839, 7.2]], "Hf": [[0.674, 9.587, 0.757], [4.656, 1.111, 0.16], [3.226, 1.665, 6.286], [7.627, 7.383, 3.988], [5.562, 2.574, 3.113], [10.287, 2.377, 1.743]], "O": [[6.032, 4.925, 7.396], [9.97, 0.479, 4.683], [7.31, 10.461, 8.507], [7.052, 2.129, 7.288], [6.642, 7.103, 2.208], [7.957, 7.53, 6.058], [6.818, 4.146, 2.257], [8.2, 3.89, 8.898], [5.065, 8.501, 5.931], [8.241, 1.475, 10.269], [4.786, 7.428, 8.525], [3.927, 3.546, 6.795], [5.709, 4.718, 10.521], [10.077, 8.076, 7.644], [1.465, 9.995, 9.63], [1.414, 7.439, 3.638], [9.467, 2.522, 6.574], [3.84, 2.172, 1.874], [9.183, 8.799, 3.775], [1.383, 4.051, 5.092], [1.439, 2.422, 2.751], [8.802, 0.914, 2.149], [9.412, 9.45, 0.422], [9.083, 5.99, 3.656], [2.335, 0.387, 7.638], [7.268, 7.817, 8.408], [1.602, 2.752, 7.236], [1.793, 8.933, 5.784], [3.918, 7.34, 2.925], [1.826, 7.805, 0.718], [6.589, 9.833, 0.794], [2.035, 7.611, 8.382], [4.834, 7.765, 0.427], [3.849, 10.337, 1.452], [9.775, 3.309, 3.705], [3.352, 5.633, 0.884], [5.657, 2.283, 9.323], [0.926, 3.61, 0.415], [6.201, 1.864, 1.242], [4.952, 0.589, 6.549], [8.455, 4.835, 6.11], [10.444, 2.355, 9.07], [4.06, 9.844, 4.029], [4.863, 10.481, 9.237], [7.433, 10.21, 5.833], [3.461, 6.108, 5.87], [3.163, 2.352, 10.057], [6.547, 9.113, 3.736], [6.305, 0.871, 3.884], [1.29, 10.059, 2.673], [1.812, 0.917, 5.001], [3.063, 5.128, 8.818], [4.356, 4.458, 3.083], [9.971, 10.564, 7.699], [0.595, 6.256, 5.931], [0.241, 5.2, 8.23], [1.524, 5.254, 2.462], [9.081, 3.79, 0.859], [6.377, 3.423, 4.807], [0.643, 1.006, 0.601], [3.956, 2.086, 4.383], [6.177, 6.14, 4.845]], "Sc": [[5.952, 8.818, 9.634], [4.719, 4.013, 8.725], [4.787, 4.614, 5.179], [8.03, 4.296, 4.15], [9.625, 6.244, 7.022], [10.121, 4.153, 9.716], [0.451, 9.375, 4.286]], "Zr": [[0.227, 2.299, 5.287], [3.322, 7.92, 4.938], [1.544, 1.443, 9.238], [8.195, 10.623, 3.936], [1.927, 4.86, 7.031], [5.353, 5.676, 1.699], [6.029, 6.97, 6.943], [8.389, 9.178, 7.321], [3.243, 6.961, 9.772], [0.402, 5.54, 4.072], [2.829, 0.799, 3.132], [8.805, 1.501, 8.233], [2.554, 3.746, 1.486], [1.16, 9.227, 7.737], [7.228, 3.287, 0.181], [5.182, 8.932, 2.158]]}}, "structure_relaxed_by_dft": {"cubic_cell_side_angstrom": 10.622, "positions_angstrom": {"Al": [[8.143, 0.046, 0.698], [2.349, 6.802, 2.113], [5.589, 10.143, 5.163], [5.85, 0.872, 8.049], [7.603, 3.741, 7.017]], "Hf": [[0.643, 9.537, 0.795], [4.641, 1.074, 0.184], [3.185, 1.649, 6.287], [7.668, 7.402, 3.94], [5.565, 2.576, 3.122], [10.256, 2.395, 1.755]], "O": [[6.089, 4.872, 7.243], [9.912, 0.553, 4.73], [7.275, 10.419, 8.511], [6.969, 2.095, 7.304], [6.655, 7.129, 2.168], [7.974, 7.556, 6.012], [6.809, 4.156, 2.246], [8.154, 3.862, 8.844], [5.087, 8.459, 5.913], [8.196, 1.461, 10.267], [4.846, 7.332, 8.51], [3.893, 3.526, 6.788], [5.699, 4.734, 10.493], [10.089, 8.101, 7.601], [1.428, 9.952, 9.651], [1.469, 7.424, 3.64], [9.274, 2.631, 6.577], [3.869, 2.163, 1.897], [9.202, 8.847, 3.81], [1.378, 4.042, 5.08], [1.457, 2.403, 2.694], [8.758, 0.942, 2.171], [9.354, 9.405, 0.478], [9.113, 6.029, 3.551], [2.321, 0.402, 7.676], [7.311, 7.779, 8.38], [1.523, 2.74, 7.181], [1.817, 8.933, 5.792], [3.946, 7.292, 2.912], [1.811, 7.767, 0.722], [6.541, 9.856, 0.799], [2.077, 7.58, 8.36], [4.828, 7.763, 0.419], [3.804, 10.305, 1.469], [9.782, 3.331, 3.702], [3.36, 5.618, 0.899], [5.573, 2.264, 9.322], [0.885, 3.602, 0.401], [6.19, 1.868, 1.251], [4.896, 0.547, 6.551], [8.497, 4.918, 6.011], [10.378, 2.378, 9.045], [4.042, 9.802, 4.039], [4.842, 10.417, 9.239], [7.394, 10.221, 5.845], [3.534, 6.092, 5.877], [3.073, 2.27, 10.152], [6.546, 9.104, 3.731], [6.243, 0.853, 3.889], [1.266, 10.068, 2.684], [1.764, 0.918, 4.996], [3.103, 5.078, 8.809], [4.384, 4.438, 3.124], [9.958, 10.604, 7.668], [0.652, 6.269, 5.926], [0.251, 5.19, 8.207], [1.537, 5.22, 2.453], [9.034, 3.774, 0.855], [6.463, 3.395, 4.82], [0.541, 0.974, 0.601], [3.954, 2.072, 4.404], [6.245, 6.107, 4.754]], "Sc": [[5.976, 8.769, 9.609], [4.82, 4.047, 8.633], [4.84, 4.584, 5.209], [8.027, 4.357, 4.057], [9.647, 6.254, 7.004], [10.064, 4.175, 9.697], [0.46, 9.48, 4.351]], "Zr": [[0.177, 2.341, 5.381], [3.309, 7.894, 4.92], [1.467, 1.423, 9.28], [8.151, 0.017, 3.955], [1.948, 4.862, 7.018], [5.357, 5.682, 1.727], [6.079, 6.94, 6.887], [8.387, 9.181, 7.298], [3.276, 6.918, 9.757], [0.418, 5.545, 4.057], [2.83, 0.808, 3.139], [8.728, 1.497, 8.256], [2.553, 3.706, 1.436], [1.193, 9.211, 7.75], [7.19, 3.291, 0.169], [5.176, 8.918, 2.157]]}}, "run_times": ["melt and quench on the learned potential PET-MAD-S 1.6 (with VASP's single points, to correct its pressure), 6 runs (96 to 101 atoms): 3,001 to 7,954 s each on 4 vCPUs (AMD EPYC, Intel Xeon).", "r²SCAN+rVV10 relaxation in VASP, 6 runs (96 to 101 atoms): 304 to 2,098 s each on 16 vCPUs (AMD EPYC, Intel Xeon).", "r²SCAN response to a field in VASP, 4 runs (96 to 101 atoms): 1,103 to 2,402 s each on 16 vCPUs (AMD EPYC).", "r²SCAN+rVV10 force constants in VASP, 4 runs (96 to 101 atoms): 690 to 1,096 s each on 16 vCPUs (AMD EPYC, Intel Xeon).", "r²SCAN+rVV10 elastic constants in VASP, 6 runs (96 to 101 atoms): 763 to 1,157 s each on 16 vCPUs (AMD EPYC).", "HSE06 levels in VASP, 4 runs (96 to 101 atoms): 127 to 237 s each on 16 vCPUs (AMD EPYC).", "r²SCAN optical spectrum in VASP, 4 runs (96 to 101 atoms): 633 to 1,221 s each on 16 vCPUs (AMD EPYC, Intel Xeon)."]}